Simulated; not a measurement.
{"formula": "Bi4GeTe6S", "space_group": "P-3m1", "property": "electric field gradients and quadrupole couplings", "method": {"name": "r²SCAN+rVV10", "program": "dft", "known_error": "In our tests on 74 crystals, 83 quadrupole couplings of various elements lay typically 10% from the measured ones, and within 25% four times in five, though small ones can be far off."}, "notes": ["The gradients are for atoms at rest. Vzz is the tensor's principal value of largest size. A coupling is the size of eQVzz/h, for the isotope's tabulated quadrupole moment Q (Stone, IAEA, INDC(NDS)-0833, 2021, and for Bi arXiv:2503.19488). A site's number counts its element's sites in the structure's order. The gradients are calculated with harder PAW data than usual, which can change the gradients at elements other than Bi by about a tenth.", "Spin–orbit coupling is left out, which can move the gradients at and beside Bi and Te. In our tests it moved some heavy elements' by next to nothing, and Bi's in Bi₂Se₃ by over half.", "The remaining notes are on the crystal's structure and ground state.", "Without spin–orbit coupling, the gap in r²SCAN+rVV10 of a compound of Pb, Bi or Po can be far wider than the real one, as it is in PbTe and Bi₂Te₃.", "With spin–orbit coupling a gap in r²SCAN+rVV10 is usually too narrow, so it needn't be nearer the real one than the gap without."], "values": {"sites": {"Bi1": {"Vzz_1e21_V_per_m2": 2.98, "asymmetry": 0.0, "Vzz_axis": "along c", "isotope": "209Bi", "quadrupole_coupling_size_MHz": 30.4, "highest_NQR_line_MHz": 5.06}, "Bi2": {"Vzz_1e21_V_per_m2": -1.66, "asymmetry": 0.0, "Vzz_axis": "along c", "isotope": "209Bi", "quadrupole_coupling_size_MHz": 17.0, "highest_NQR_line_MHz": 2.83}, "Ge": {"Vzz_1e21_V_per_m2": 0.62, "asymmetry": 0.0, "isotope": "73Ge", "quadrupole_coupling_size_MHz": 2.93, "highest_NQR_line_MHz": 0.488}, "Te1": {"Vzz_1e21_V_per_m2": -1.16, "asymmetry": 0.0}, "Te2": {"Vzz_1e21_V_per_m2": -2.58, "asymmetry": 0.0}, "Te3": {"Vzz_1e21_V_per_m2": 5.32, "asymmetry": 0.0}, "S": {"Vzz_1e21_V_per_m2": -0.34, "asymmetry": 0.0, "isotope": "33S", "quadrupole_coupling_size_MHz": 0.577, "highest_NQR_line_MHz": 0.289}}}, "structure": {"cell": {"a": 4.302, "c": 24.113}, "sites": [["Bi", "2d", "1/3", "2/3", 0.1562], ["Bi", "2d", "1/3", "2/3", 0.4291], ["Ge", "1a", 0, 0, 0], ["Te", "2c", 0, 0, 0.229], ["Te", "2d", "1/3", "2/3", 0.6437], ["Te", "2d", "1/3", "2/3", 0.9312], ["S", "1b", 0, 0, 0.5]], "relaxed_in": "r²SCAN+rVV10", "starting_structure": "a calculated one, made by putting other elements into a structure from the Materials Project or the Crystallography Open Database and relaxing it with the learned potential PET-OMat"}, "ground_state": {"method": "r²SCAN+rVV10", "program": "dft", "energy_above_hull_meV_per_atom": 18, "magnetic_order": "none"}, "notes_on_the_results": {"notes": ["By Löwdin's projections, Bi1's p orbital along the axis of Vzz holds 0.87 electrons, and the two across it 0.88 each on average; Bi2's p orbital along the axis of Vzz holds 0.83 electrons, and the two across it 0.83 each on average. These counts move charge from anions to cations, so they compare only between sites with like neighbours, and to about 0.03 electron. In our tests an imbalance of under 0.2 electron followed the gradient poorly."]}, "run_times": {"this_property": ["r²SCAN+rVV10 single point with electric field gradients (12 atoms, 144 k-points, 800 eV cutoff): 58 s on 4 vCPUs (AMD EPYC).", "r²SCAN+rVV10 single point (12 atoms, 144 k-points): 36 s on 4 vCPUs (AMD EPYC).", "Together these used 6.3 vCPU-minutes."]}}